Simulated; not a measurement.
{"formula": "RbLi(BH4)2", "space_group": "Cmc2_1", "property": "piezoelectric response", "method": {"name": "r²SCAN, from the Berry phases and stresses of strained cells, the Born charges and the vibrations at Γ, at 0 K", "program": "dft", "known_error": "In our tests of r²SCAN on three crystals like wurtzite, d₃₃ was 2 to 20% from the measured one, and a soft crystal's coefficients, or those whose electrons' and atoms' parts largely cancel, can be much further off."}, "notes": ["The remaining notes are on the crystal's structure and ground state.", "The gap in r²SCAN is typically 20 to 30% too narrow, by our tests."], "caution": "Some of these results are doubtful; see the notes after them.", "structure": {"cell": {"a": 4.5, "b": 14.2, "c": 7.838}, "sites": [["Rb", "4a", 0, 0.1269, 0], ["Li", "4a", 0, 0.3961, 0.0558], ["B", "4a", 0, 0.1881, 0.5843], ["B", "4a", 0, 0.4845, 0.7778], ["H", "4a", 0, 0.102, 0.5759], ["H", "4a", 0, 0.2218, 0.4412], ["H", "4a", 0, 0.4306, 0.3028], ["H", "4a", 0, 0.4692, 0.6246], ["H", "8b", 0.2191, 0.2133, 0.6648], ["H", "8b", 0.2239, 0.4505, 0.839]], "relaxed_in": "r²SCAN", "starting_structure": "a calculated one from the Materials Cloud three-dimensional crystals database, as copied in the data set Massive Atomic Diversity"}, "values": {"largest_longitudinal_e_C_per_m2": null, "largest_longitudinal_d_pC_per_N": null, "largest_shear_d_pC_per_N": null, "size_of_hydrostatic_d_pC_per_N": null, "largest_longitudinal_g_mV_m_per_N": null, "largest_thickness_coupling_k2_percent": null, "largest_shear_thickness_coupling_k2_percent": null, "largest_clamped_film_e31f_C_per_m2": null, "largest_harvesting_figure_GPa": null, "e_C_per_m2": null, "d_pC_per_N": null}, "ground_state": {"method": "r²SCAN", "program": "dft", "energy_above_hull_meV_per_atom": 9, "magnetic_order": "none"}, "notes_on_the_results": {"notes": ["No reliable coefficients were found. A vibration at Γ is imaginary, at 70i cm⁻¹, so in r²SCAN the crystal would distort, unless zero-point motion or heat holds it. The response to a strain is given only at a minimum. That vibration's kinetic energy is 77% H and 21% Li. Moving the atoms along the vibration at 70i cm⁻¹ would lower the space group to Cc.", "The remaining notes are on the crystal's structure and ground state.", "The crystal lies 9 meV per atom above another structure of this formula, one built by analogy with a form of KLiB₂H₈, in space group Pnma."]}, "run_times": {"this_property": ["r²SCAN DFPT Γ-point phonons, permittivity and Born charges with their ground state (24 atoms, 45 k-points, 96-point k-mesh for the field's response in a reduced basis, 192-point k-mesh for the sum of the electric susceptibility): 3.4 min on 16 vCPUs (AMD EPYC)."]}}